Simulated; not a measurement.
{"formula": "NaTlSrI4", "space_group": "Imma", "property": "orbital make-up of the electronic states", "method": {"name": "r²SCAN+rVV10, with Löwdin's projections of the states", "program": "our DFT code", "known_error": "In our tests on 61 crystals, our DFT code and VASP agreed within 0.05 eV on a centre and 1 point on a share nine times in ten, but another choice of orbitals often changes a share by 10 to 60% of itself, and typically moves a centre by 0.1 eV, or by 0.3 for an early metal's d and 0.7 for a metal's p."}, "notes": ["Our DFT code projects the states on free atoms' orbitals, made orthogonal by Löwdin's method, and our own script averages over energy, so counts and shares are approximate.", "A shell's centre is the mean energy of the middle 80% of its filled states, over all its element's atoms, and its marks are the means around their 10% and 90% points. Its count includes its share of the bonds, so a formally empty shell has one too.", "Energies are from the valence-band top, and states are counted down to −17 eV. A shell may have gaps between its marks, so its centre is a mean and needn't be a level. Weight in a distant band can pull a mark far out, and the centre too.", "The shares of the highest filled and the lowest empty state are means over any states that are degenerate with them. Those within 0.3 eV can differ, since a flatter band nearby can outweigh that state.", "The rest of the states lies in shells that aren't named, such as most elements' outer s, or in no orbital, as between the atoms. Most metals' empty p shells aren't projected on, so their neighbours' counts and shares take in part of that weight.", "The empty d shell of Sr is projected on for the shares, and not for the counts.", "The d shell of Sr is wide enough to take in part of the neighbours' states, so its weight in the filled states can be too high.", "These states are calculated without spin–orbit coupling, which would split I 5p and Tl 6p.", "The remaining notes are on the crystal's structure and ground state.", "Without spin–orbit coupling, the gap in r²SCAN+rVV10 of a halide of Tl or Pb is typically about 10% too narrow.", "With spin–orbit coupling a gap in r²SCAN+rVV10 is usually too narrow, so it needn't be nearer the real one than the gap without."], "caution": "The crystal's structure or ground state is in some doubt; see the notes after the results.", "values": {"filled_shells": {"Tl 6s": {"electrons_per_atom": 2.0, "centre_eV": -3.93, "lower_mark_eV": -4.9, "upper_mark_eV": -0.4}, "Tl 6p": {"electrons_per_atom": 1.0, "centre_eV": null, "lower_mark_eV": null, "upper_mark_eV": -1.2}, "I 5p": {"electrons_per_atom": 5.6, "centre_eV": -1.62, "lower_mark_eV": -2.6, "upper_mark_eV": -0.8}}, "shares_within_0.3_eV_of_the_valence_band_top_percent": {"I 5p": 79, "Tl 6s": 17, "Sr 4d": 2, "Tl 6p": 1, "the rest": 1}, "shares_within_0.3_eV_of_the_conduction_band_bottom_percent": {"Tl 6p": 63, "Sr 4d": 9, "I 5p": 4, "the rest": 24}, "shares_of_the_highest_filled_state_percent": {"I 5p": 79, "Tl 6s": 19, "Sr 4d": 2, "the rest": 1}, "shares_of_the_lowest_empty_state_percent": {"Tl 6p": 58, "Sr 4d": 10, "I 5p": 1, "the rest": 31}}, "structure": {"cell": {"a": 10.726, "b": 10.426, "c": 10.404}, "sites": [["Na", "4c", 0.25, 0.25, 0.25], ["Tl", "4e", 0, 0.25, 0.5996], ["Sr", "4a", 0, 0, 0], ["I", "8h", 0, 0.0611, 0.3022], ["I", "8i", 0.1884, 0.25, -0.0455]], "relaxed_in": "r²SCAN+rVV10", "starting_structure": "a calculated one from the Alexandria database"}, "ground_state": {"method": "r²SCAN+rVV10", "program": "our DFT code", "energy_above_hull_meV_per_atom": 53, "magnetic_order": "none"}, "notes_on_the_results": {"notes": ["Part of Tl 6p lies far down, among the s bands, which pull its lower mark down to −11.8 eV, and can pull its centre too, which comes out at −3.69 eV, so neither is given as a value.", "The remaining notes are on the crystal's structure and ground state.", "The crystal's relaxation moved far from the starting structure."]}, "run_times": {"this_property": ["Our DFT code, r²SCAN+rVV10 single point with density of states, 2 runs (14 atoms, 4×4×4 k-mesh, 8×8×8 k-mesh for the density of states): 70 to 98 s each on 16 vCPUs (Intel Xeon).", "Of these, the runs added for the analysis of the shells (methods run: r²SCAN+rVV10) used 26 vCPU-minutes.", "Of these, the runs added for the analysis of the band edges (methods run: r²SCAN+rVV10) used 19 vCPU-minutes.", "A calculation may also rest on runs that weren't added for it."]}}